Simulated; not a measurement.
{"formula": "CaLa2YCo", "space_group": "P4/mmm", "property": "optical response and colour of a metal", "method": {"name": "r²SCAN", "program": "dft", "known_error": "In our tests on 21 metals, its reflectance near 633 nm missed the measured one by 4 percentage points in the median, but by 19 to 28 in copper, TiN and AuAl₂, and in an earlier test by 38 in VN."}, "notes": ["The spectrum is that of independent particles, without local fields or spin–orbit coupling. The free electrons' damping isn't calculated, but taken as 0.1 eV. The transitions between bands are smeared by 0.1 eV, and their lifetimes, which would smooth peaks and dips, are left out.", "A reflectance is a flat surface's at normal incidence, and the colour is that of its mirror reflection in daylight. They and ε are means over polarisations. The film is free-standing and has that mean ε, and the sunlight is AM1.5G. The sphere is far smaller than the wavelength, and a value for a range is a mean over photon energy. The dip is the lowest clear local minimum from 390 to 750 nm, and its place is only rough.", "r²SCAN misplaces the f levels of La, so the transitions from or to them are unreliable.", "The lowest plasmon is taken as the first energy at which ε₁ rises through zero with an ε₂ under 2, or under 5 if that zero is sharp. The strongest peak of energy loss can lie far higher. Over 8 eV ε₁ often grazes zero, so the plasmon can be many eV wide, and another zero could have counted. Its energy hasn't been tested against measurement.", "The remaining notes are on the crystal's structure and ground state.", "r²SCAN puts the magnetic metals Cr, Fe and Co too low in energy beside many of their compounds, so one that has been made can seem unstable, most of all where that element is among its competing phases."], "structure": {"cell": {"a": 5.387, "c": 5.695}, "sites": [["Ca", "1a", 0, 0, 0], ["La", "2e", 0, 0.5, 0.5], ["Y", "1c", 0.5, 0.5, 0], ["Co", "1d", 0.5, 0.5, 0.5]], "relaxed_in": "r²SCAN", "starting_structure": "a calculated one from the Alexandria database"}, "values": {"unscreened_plasma_energy_of_free_electrons_eV": 3.02, "least_unscreened_plasma_energy_over_polarisations_eV": 2.95, "polarisation_of_plasmon_and_onset": "none, as they are those of the mean ε", "lowest_plasmon_eV": 10.31, "interband_onset_eV": null, "reflectance_percent": {"450 nm": 56, "550 nm": 54, "633 nm": 53, "650 nm": 54}, "permittivity_at_633_nm": {"ε1": -2.6, "ε2": 15}, "dip_in_reflectance": {"wavelength_nm": 610, "reflectance_percent": 52}, "interband_ε2": {"0.5 eV": 61, "0.75 eV": 48, "1 eV": 35, "1.25 eV": 27, "1.5 eV": 18, "2 eV": 15, "3 eV": 10, "5 eV": 3.4}, "plasmonic_quality_−ε1/ε2_at_633_nm": 0.17, "colour_CIELAB": {"L*": 78, "a*": 0, "b*": -2, "C*": 2}, "sunlight_absorbed_by_an_opaque_piece_percent": 40, "daylight_through_a_10_nm_film_percent": 28, "width_of_hyperbolic_range_eV": 0.0, "absorption_of_a_small_sphere_in_water_um2_per_um3": {"400 to 700 nm": 20, "700 to 1350 nm": 6.5}, "mean_interband_ε2_from_800_to_2500_nm": 37}, "ground_state": {"method": "r²SCAN", "program": "dft", "energy_above_hull_meV_per_atom": 73, "magnetic_order": "none"}, "notes_on_the_results": {"notes": ["The free electrons' plasma energy is 3.02 eV (3.0 across c and 3.1 along c). With the transitions between bands, the lowest plasmon lies at 10.31 eV, where the mean ε₁ rises through zero and ε₂, with the free electrons' part, is 0.50. By axis, the lowest plasmons are: none under 8 eV (a zero at 0.49 eV is too damped) across c and 6.44 eV (a zero at 5.46 eV is too damped) along c.", "Up to 8 eV, the mean ε₂ of the transitions between bands has a local peak of 3.3 at 6.1 eV. It is already over 1 at 0.3 eV, the lowest energy that is looked at, so no onset is given. A clear window, in which it stays under 1 just above the plasmon, is looked for only where the plasmon lies under 5 eV.", "The absorption of a small sphere of it in water has no strong, clear peak between 0.5 and 5 eV, but rises to 127 μm² per μm³ by 5 eV. The sphere's plasmon needs ε₁ near −3.5 and a small ε₂.", "From 5.46 eV to 6.10 eV, ε₁ is negative for one polarisation and positive for another, and that is the widest of several such stretches. But to count as hyperbolic it has to be larger in size than ε₂ in both, and no such range is 0.05 eV wide. Within that stretch it comes nearest at 5.72 eV, where ε is −1.4 + 2.6i across c and 0.55 + 2.7i along c."]}, "run_times": {"this_property": ["r²SCAN single point with independent-particle optics (5 atoms, 360 k-points, 180-point k-mesh for the optics, 116 bands, k·p interpolation between the k-points): 55 s on 4 vCPUs (AMD EPYC)."]}}